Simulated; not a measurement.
{"material": "amorphous TbYO₃ on GaN", "family": "amorphous insulators on GaN and silicon carbide", "design": {"channel": "GaN", "host": "Tb", "guest": "Y", "share": 0.5, "nitrogen": 0}, "what": "one periodic stack of amorphous TbYO₃ and GaN(0001), with two interfaces", "formula": "Ga120Tb20Y20H18N120O69", "method": "Quenched from the melt with the learned potential PET-MAD, and partly relaxed in r²SCAN (our DFT code) with the channel's inner planes held. The barriers use this stack's line-up, HSE06 edges for the channel, and dielectric-dependent PBE0 edges for the vibrating glass. The channel is two mirrored halves, whose backs are capped with hydrogen and face each other across a gap.", "check_against_measurements": {"summary": "Barriers for holes were compared with 18 photoemission values from three groups, mostly of simple oxides on GaN. A change of insulator within one group's values was 0.63 eV off, against 1.03 eV for predicting no change, but among the metal oxides alone it was hardly better than predicting no change. Barriers for electrons failed the same check (1.6 eV off, no better than no change), and oxynitrides, the interface's own dipole and the other properties are unchecked.", "properties": {"barrier for holes": {"bar": "missed, with an error in a change of 0.63 eV, where 0.5 was allowed and predicting no change gives 1.03", "least_change_taken_as_resolved": "0.65 eV"}}, "failed": {"barrier for electrons": "an error in a change of 1.63 eV, against a bar of 0.50 and 1.60 for predicting no change"}}, "known_limit": "Against 12 measured cases on GaN and SiC, ten of this method's conduction edges were within about 0.8 eV, as often high as low. MgO's was about 3 eV too low, and that of an oxide of Al and Ti 1.5 eV too high. So a change in the barrier for electrons between insulators was no better than predicting none. Where our DFT code holds a lanthanide's 4f shell in the core, it uses pslibrary's PAW files with an added f projector. That projector was set by agreement with VASP, so a repeat in VASP isn't wholly independent.", "caveats": ["The learned potential treated Tb as Y. DFT has Tb with its 4f shell in the core, so the edges leave out any 4f levels.", "By our own rule, a cell is partly crystallised if its cations' strongest Bragg peak is over half a perfect crystal's. Glassy ones have 0.15 to 0.4 of it, and some lie between.", "The hybrid's gaps of these glasses can miss those of real films by about 2 eV either way. Silica's is 9.9 eV against a measured 8.9 (Afanas'ev and Stesmans, 2000), and MgO's barriers on GaN are 2.3 eV for holes and 0.1 for electrons, against a measured 1.2 and 2.8 (Supardan and colleagues, 2019)."], "quench_ps": 13.8, "partly_crystallised": false, "strongest_bragg_peak_of_the_cations": 0.28, "barriers_ev": {"electrons": 0.996, "holes": 1.477}, "r2scan_gap_at_one_k_point_ev": 2.412, "largest_force_left_ev_angstrom": 0.066, "structure_from_learned_potential": {"lattice_angstrom": [[9.567, 5.524, 0.0], [-9.567, 5.524, 0.0], [0.0, 0.0, 45.854]], "sites_fractional": [["Ga", 0.0024, 0.5028, 0.6124], ["Ga", 0.1607, 0.8335, 0.6137], ["Ga", 0.9976, 0.9977, 0.6132], ["Ga", 0.1644, 0.3282, 0.6133], ["Ga", 0.331, 0.6645, 0.6125], ["Ga", 0.3408, 0.1619, 0.6112], ["Ga", 0.4955, 0.4975, 0.6103], ["Ga", 0.6662, 0.8317, 0.6032], ["Ga", 0.5024, 0.9979, 0.6104], ["Ga", 0.6662, 0.3356, 0.6133], ["Ga", 0.8285, 0.6678, 0.6138], ["Ga", 0.8324, 0.1728, 0.6143], ["N", 0.1679, 0.6701, 0.5984], ["N", 0.3321, 0.992, 0.5975], ["N", 0.1686, 0.1624, 0.599], ["N", 0.3272, 0.4972, 0.5979], ["N", 0.4971, 0.8278, 0.5966], ["N", 0.5011, 0.3327, 0.5974], ["N", 0.6636, 0.664, 0.5962], ["N", 0.8324, 0.0037, 0.5988], ["N", 0.6678, 0.1704, 0.5979], ["N", 0.833, 0.5026, 0.5991], ["N", 0.9947, 0.8321, 0.5981], ["N", 0.0009, 0.3334, 0.5985], ["Ga", 0.1667, 0.6675, 0.5558], ["Ga", 0.3323, 0.9983, 0.5552], ["Ga", 0.1673, 0.1665, 0.556], ["Ga", 0.3318, 0.4995, 0.5555], ["Ga", 0.4974, 0.8322, 0.554], ["Ga", 0.5005, 0.3327, 0.5551], ["Ga", 0.6669, 0.6644, 0.5539], ["Ga", 0.8359, 0.0033, 0.5549], ["Ga", 0.6676, 0.1681, 0.5556], ["Ga", 0.8332, 0.5003, 0.5562], ["Ga", 0.9994, 0.8329, 0.5558], ["Ga", 0.0006, 0.3338, 0.5559], ["N", 0.0, 0.5, 0.5413], ["N", 0.1667, 0.8333, 0.5413], ["N", 0.0, 0.0, 0.5413], ["N", 0.1667, 0.3333, 0.5413], ["N", 0.3333, 0.6667, 0.5413], ["N", 0.3333, 0.1667, 0.5413], ["N", 0.5, 0.5, 0.5413], ["N", 0.6667, 0.8333, 0.5413], ["N", 0.5, 0.0, 0.5413], ["N", 0.6667, 0.3333, 0.5413], ["N", 0.8333, 0.6667, 0.5413], ["N", 0.8333, 0.1667, 0.5413], ["Ga", 0.0, 0.5, 0.4986], ["Ga", 0.1667, 0.8333, 0.4986], ["Ga", 0.0, 0.0, 0.4986], ["Ga", 0.1667, 0.3333, 0.4986], ["Ga", 0.3333, 0.6667, 0.4986], ["Ga", 0.3333, 0.1667, 0.4986], ["Ga", 0.5, 0.5, 0.4986], ["Ga", 0.6667, 0.8333, 0.4986], ["Ga", 0.5, 0.0, 0.4986], ["Ga", 0.6667, 0.3333, 0.4986], ["Ga", 0.8333, 0.6667, 0.4986], ["Ga", 0.8333, 0.1667, 0.4986], ["N", 0.1667, 0.6667, 0.4846], ["N", 0.3333, 1.0, 0.4846], ["N", 0.1667, 0.1667, 0.4846], ["N", 0.3333, 0.5, 0.4846], ["N", 0.5, 0.8333, 0.4846], ["N", 0.5, 0.3333, 0.4846], ["N", 0.6667, 0.6667, 0.4846], ["N", 0.8333, 1.0, 0.4846], ["N", 0.6667, 0.1667, 0.4846], ["N", 0.8333, 0.5, 0.4846], ["N", 0.0, 0.8333, 0.4846], ["N", 1.0, 0.3333, 0.4846], ["Ga", 0.1667, 0.6667, 0.442], ["Ga", 0.3333, 1.0, 0.442], ["Ga", 0.1667, 0.1667, 0.442], ["Ga", 0.3333, 0.5, 0.442], ["Ga", 0.5, 0.8333, 0.442], ["Ga", 0.5, 0.3333, 0.442], ["Ga", 0.6667, 0.6667, 0.442], ["Ga", 0.8333, 1.0, 0.442], ["Ga", 0.6667, 0.1667, 0.442], ["Ga", 0.8333, 0.5, 0.442], ["Ga", 0.0, 0.8333, 0.442], ["Ga", 1.0, 0.3333, 0.442], ["N", 0.0, 0.5, 0.428], ["N", 0.1667, 0.8333, 0.428], ["N", 0.0, 0.0, 0.428], ["N", 0.1667, 0.3333, 0.428], ["N", 0.3333, 0.6667, 0.428], ["N", 0.3333, 0.1667, 0.428], ["N", 0.5, 0.5, 0.428], ["N", 0.6667, 0.8333, 0.428], ["N", 0.5, 0.0, 0.428], ["N", 0.6667, 0.3333, 0.428], ["N", 0.8333, 0.6667, 0.428], ["N", 0.8333, 0.1667, 0.428], ["Ga", 0.0, 0.5, 0.3853], ["Ga", 0.1667, 0.8333, 0.3853], ["Ga", 0.0, 0.0, 0.3853], ["Ga", 0.1667, 0.3333, 0.3853], ["Ga", 0.3333, 0.6667, 0.3853], ["Ga", 0.3333, 0.1667, 0.3853], ["Ga", 0.5, 0.5, 0.3853], ["Ga", 0.6667, 0.8333, 0.3853], ["Ga", 0.5, 0.0, 0.3853], ["Ga", 0.6667, 0.3333, 0.3853], ["Ga", 0.8333, 0.6667, 0.3853], ["Ga", 0.8333, 0.1667, 0.3853], ["N", 0.1667, 0.6667, 0.3714], ["N", 0.3333, 1.0, 0.3714], ["N", 0.1667, 0.1667, 0.3714], ["N", 0.3333, 0.5, 0.3714], ["N", 0.5, 0.8333, 0.3714], ["N", 0.5, 0.3333, 0.3714], ["N", 0.6667, 0.6667, 0.3714], ["N", 0.8333, 1.0, 0.3714], ["N", 0.6667, 0.1667, 0.3714], ["N", 0.8333, 0.5, 0.3714], ["N", 0.0, 0.8333, 0.3714], ["N", 1.0, 0.3333, 0.3714], ["H", 0.3333, 1.0, 0.3491], ["H", 0.1667, 0.1667, 0.3491], ["H", 0.3333, 0.5, 0.3491], ["H", 0.5, 0.8333, 0.3491], ["H", 0.6667, 0.6667, 0.3491], ["H", 0.6667, 0.1667, 0.3491], ["H", 0.8333, 0.5, 0.3491], ["H", 0.0, 0.8333, 0.3491], ["H", 1.0, 0.3333, 0.3491], ["Ga", 0.0005, 0.5058, 0.9992], ["Ga", 0.175, 0.8364, 0.9988], ["Ga", 0.0053, 0.0011, 0.9983], ["Ga", 0.1747, 0.3388, 0.999], ["Ga", 0.3349, 0.6658, 0.0016], ["Ga", 0.3349, 0.1707, 0.9994], ["Ga", 0.5116, 0.5076, 0.9975], ["Ga", 0.6671, 0.8413, 0.0037], ["Ga", 0.4994, 0.0009, 0.0006], ["Ga", 0.6672, 0.33, 0.0005], ["Ga", 0.8378, 0.674, 0.0001], ["Ga", 0.848, 0.1772, 0.0019], ["N", 0.1676, 0.6683, 0.014], ["N", 0.3353, 0.0046, 0.014], ["N", 0.1678, 0.17, 0.0133], ["N", 0.342, 0.501, 0.0135], ["N", 0.4964, 0.8352, 0.0158], ["N", 0.5036, 0.3378, 0.0132], ["N", 0.6721, 0.6734, 0.0141], ["N", 0.8423, 0.006, 0.0144], ["N", 0.6717, 0.1657, 0.014], ["N", 0.8319, 0.5028, 0.0134], ["N", 0.0068, 0.8355, 0.0133], ["N", 0.012, 0.3455, 0.0143], ["Ga", 0.1664, 0.667, 0.0564], ["Ga", 0.3332, 0.0004, 0.0565], ["Ga", 0.1666, 0.1671, 0.056], ["Ga", 0.3347, 0.4995, 0.0562], ["Ga", 0.4989, 0.8336, 0.0576], ["Ga", 0.5002, 0.3342, 0.056], ["Ga", 0.667, 0.6663, 0.0567], ["Ga", 0.8357, 0.0013, 0.0569], ["Ga", 0.667, 0.1662, 0.0567], ["Ga", 0.8333, 0.5005, 0.0563], ["Ga", 0.0013, 0.8339, 0.0561], ["Ga", 0.0027, 0.3359, 0.0567], ["N", 0.0, 0.5, 0.0706], ["N", 0.1667, 0.8333, 0.0706], ["N", 0.0, 0.0, 0.0706], ["N", 0.1667, 0.3333, 0.0706], ["N", 0.3333, 0.6667, 0.0706], ["N", 0.3333, 0.1667, 0.0706], ["N", 0.5, 0.5, 0.0706], ["N", 0.6667, 0.8333, 0.0706], ["N", 0.5, 0.0, 0.0706], ["N", 0.6667, 0.3333, 0.0706], ["N", 0.8333, 0.6667, 0.0706], ["N", 0.8333, 0.1667, 0.0706], ["Ga", 0.0, 0.5, 0.1133], ["Ga", 0.1667, 0.8333, 0.1133], ["Ga", 0.0, 0.0, 0.1133], ["Ga", 0.1667, 0.3333, 0.1133], ["Ga", 0.3333, 0.6667, 0.1133], ["Ga", 0.3333, 0.1667, 0.1133], ["Ga", 0.5, 0.5, 0.1133], ["Ga", 0.6667, 0.8333, 0.1133], ["Ga", 0.5, 0.0, 0.1133], ["Ga", 0.6667, 0.3333, 0.1133], ["Ga", 0.8333, 0.6667, 0.1133], ["Ga", 0.8333, 0.1667, 0.1133], ["N", 0.1667, 0.6667, 0.1272], ["N", 0.3333, 1.0, 0.1272], ["N", 0.1667, 0.1667, 0.1272], ["N", 0.3333, 0.5, 0.1272], ["N", 0.5, 0.8333, 0.1272], ["N", 0.5, 0.3333, 0.1272], ["N", 0.6667, 0.6667, 0.1272], ["N", 0.8333, 1.0, 0.1272], ["N", 0.6667, 0.1667, 0.1272], ["N", 0.8333, 0.5, 0.1272], ["N", 0.0, 0.8333, 0.1272], ["N", 1.0, 0.3333, 0.1272], ["Ga", 0.1667, 0.6667, 0.1699], ["Ga", 0.3333, 1.0, 0.1699], ["Ga", 0.1667, 0.1667, 0.1699], ["Ga", 0.3333, 0.5, 0.1699], ["Ga", 0.5, 0.8333, 0.1699], ["Ga", 0.5, 0.3333, 0.1699], ["Ga", 0.6667, 0.6667, 0.1699], ["Ga", 0.8333, 1.0, 0.1699], ["Ga", 0.6667, 0.1667, 0.1699], ["Ga", 0.8333, 0.5, 0.1699], ["Ga", 0.0, 0.8333, 0.1699], ["Ga", 1.0, 0.3333, 0.1699], ["N", 0.0, 0.5, 0.1839], ["N", 0.1667, 0.8333, 0.1839], ["N", 0.0, 0.0, 0.1839], ["N", 0.1667, 0.3333, 0.1839], ["N", 0.3333, 0.6667, 0.1839], ["N", 0.3333, 0.1667, 0.1839], ["N", 0.5, 0.5, 0.1839], ["N", 0.6667, 0.8333, 0.1839], ["N", 0.5, 0.0, 0.1839], ["N", 0.6667, 0.3333, 0.1839], ["N", 0.8333, 0.6667, 0.1839], ["N", 0.8333, 0.1667, 0.1839], ["Ga", 0.0, 0.5, 0.2266], ["Ga", 0.1667, 0.8333, 0.2266], ["Ga", 0.0, 0.0, 0.2266], ["Ga", 0.1667, 0.3333, 0.2266], ["Ga", 0.3333, 0.6667, 0.2266], ["Ga", 0.3333, 0.1667, 0.2266], ["Ga", 0.5, 0.5, 0.2266], ["Ga", 0.6667, 0.8333, 0.2266], ["Ga", 0.5, 0.0, 0.2266], ["Ga", 0.6667, 0.3333, 0.2266], ["Ga", 0.8333, 0.6667, 0.2266], ["Ga", 0.8333, 0.1667, 0.2266], ["N", 0.1667, 0.6667, 0.2405], ["N", 0.3333, 1.0, 0.2405], ["N", 0.1667, 0.1667, 0.2405], ["N", 0.3333, 0.5, 0.2405], ["N", 0.5, 0.8333, 0.2405], ["N", 0.5, 0.3333, 0.2405], ["N", 0.6667, 0.6667, 0.2405], ["N", 0.8333, 1.0, 0.2405], ["N", 0.6667, 0.1667, 0.2405], ["N", 0.8333, 0.5, 0.2405], ["N", 0.0, 0.8333, 0.2405], ["N", 1.0, 0.3333, 0.2405], ["H", 0.3333, 1.0, 0.2628], ["H", 0.1667, 0.1667, 0.2628], ["H", 0.3333, 0.5, 0.2628], ["H", 0.5, 0.8333, 0.2628], ["H", 0.6667, 0.6667, 0.2628], ["H", 0.6667, 0.1667, 0.2628], ["H", 0.8333, 0.5, 0.2628], ["H", 0.0, 0.8333, 0.2628], ["H", 1.0, 0.3333, 0.2628], ["O", 0.0715, 0.9763, 0.8972], ["O", 0.3383, 0.6517, 0.8481], ["Y", 0.8768, 0.0689, 0.6865], ["O", 0.5867, 0.7163, 0.7967], ["Y", 0.3017, 0.8598, 0.7431], ["O", 0.0183, 0.4607, 0.8509], ["O", 0.6607, 0.3097, 0.9602], ["O", 0.9613, 0.0488, 0.8009], ["O", 0.6374, 0.5323, 0.748], ["O", 0.8113, 0.9758, 0.9178], ["O", 0.0234, 0.9874, 0.9586], ["Tb", 0.955, 0.9959, 0.7493], ["O", 0.8528, 0.5652, 0.8104], ["O", 0.693, 0.9299, 0.854], ["Y", 0.1493, 0.6634, 0.8723], ["Y", 0.1871, 0.4027, 0.8648], ["O", 0.0158, 0.517, 0.6521], ["Y", 0.2301, 0.0191, 0.863], ["O", 0.6573, 0.2812, 0.7137], ["Tb", 0.4436, 0.2989, 0.7444], ["O", 0.1267, 0.8275, 0.6534], ["O", 0.3994, 0.4749, 0.8857], ["Tb", 0.893, 0.5989, 0.7433], ["O", 0.6671, 0.0386, 0.7018], ["O", 0.7734, 0.7502, 0.8864], ["O", 0.3667, 0.135, 0.6503], ["Tb", 0.1689, 0.6887, 0.6806], ["O", 0.0521, 0.2404, 0.898], ["O", 0.8032, 0.8594, 0.7102], ["Tb", 0.0367, 0.823, 0.932], ["O", 0.6175, 0.5443, 0.845], ["Tb", 0.0522, 0.8069, 0.8034], ["Y", 0.8947, 0.9937, 0.8785], ["Tb", 0.4691, 0.1159, 0.8022], ["O", 0.665, 0.4175, 0.896], ["O", 0.8417, 0.6905, 0.9579], ["Y", 0.6168, 0.7422, 0.7438], ["Tb", 0.9284, 0.4021, 0.8063], ["O", 0.5102, 0.7434, 0.9108], ["Y", 0.8265, 0.6043, 0.8652], ["O", 0.3951, 0.3314, 0.6994], ["Y", 0.3739, 0.5258, 0.9312], ["O", 0.9237, 0.4199, 0.7567], ["O", 0.5457, 0.5405, 0.9569], ["Y", 0.1852, 0.2111, 0.8021], ["O", 0.1971, 0.8323, 0.9582], ["O", 0.2292, 0.0249, 0.811], ["O", 0.5459, 0.987, 0.6481], ["Tb", 0.6456, 0.5466, 0.7976], ["O", 0.8484, 0.1993, 0.654], ["O", 0.4914, 0.0037, 0.9596], ["O", 0.4229, 0.7556, 0.7525], ["Y", 0.5197, 0.9805, 0.8655], ["Tb", 0.5497, 0.6859, 0.8653], ["Tb", 0.7914, 0.4949, 0.9361], ["O", 0.8495, 0.5688, 0.6976], ["O", 0.1798, 0.5192, 0.7079], ["Tb", 0.7035, 0.7614, 0.934], ["O", 0.9739, 0.5057, 0.9592], ["O", 0.3319, 0.1774, 0.9597], ["O", 0.0551, 0.7854, 0.8507], ["Y", 0.7043, 0.0566, 0.9413], ["O", 0.2215, 0.257, 0.7552], ["O", 0.6516, 0.8669, 0.9652], ["Tb", 0.9578, 0.8145, 0.6838], ["O", 0.0928, 0.756, 0.7204], ["Y", 0.6315, 0.5113, 0.6824], ["O", 0.939, 0.2057, 0.725], ["Tb", 0.7243, 0.9773, 0.805], ["O", 0.6676, 0.3384, 0.6543], ["O", 0.4884, 0.498, 0.6492], ["O", 0.7409, 0.969, 0.7585], ["Y", 0.0345, 0.3801, 0.9336], ["Tb", 0.5201, 0.1209, 0.6798], ["Y", 0.1119, 0.3883, 0.7466], ["O", 0.1735, 0.3095, 0.6535], ["O", 0.3269, 0.6491, 0.9619], ["Tb", 0.5221, 0.8359, 0.6818], ["O", 0.9894, 0.0014, 0.6533], ["Tb", 0.3612, 0.8132, 0.9336], ["O", 0.5242, 0.6486, 0.7005], ["Y", 0.3668, 0.7091, 0.8], ["O", 0.6026, 0.0941, 0.9049], ["O", 0.1885, 0.3472, 0.9567], ["Y", 0.4755, 0.3403, 0.867], ["Y", 0.2131, 0.1551, 0.6742], ["O", 0.1978, 0.5472, 0.906], ["O", 0.4898, 0.9278, 0.8145], ["O", 0.4645, 0.1358, 0.8504], ["Y", 0.8506, 0.3746, 0.68], ["O", 0.1313, 0.3977, 0.797], ["O", 0.2403, 0.244, 0.8483], ["Y", 0.3265, 0.4888, 0.6796], ["O", 0.965, 0.6295, 0.9037], ["O", 0.1881, 0.7402, 0.785], ["Tb", 0.4902, 0.1806, 0.931], ["O", 0.0755, 0.0309, 0.7083], ["O", 0.3403, 0.6727, 0.6535], ["Tb", 0.7321, 0.169, 0.7438], ["O", 0.3691, 0.8867, 0.6971], ["O", 0.4359, 0.0894, 0.7539], ["O", 0.3421, 0.1837, 0.9003], ["O", 0.3088, 0.8787, 0.8885], ["O", 0.732, 0.1887, 0.796], ["O", 0.7906, 0.6827, 0.652], ["Tb", 0.1647, 0.1583, 0.9297], ["O", 0.8836, 0.2109, 0.9622], ["O", 0.477, 0.324, 0.7944], ["O", 0.9122, 0.7891, 0.7665]]}, "structure_after_r2scan": {"lattice_angstrom": [[9.567, 5.524, 0.0], [-9.567, 5.524, 0.0], [0.0, 0.0, 45.854]], "sites_fractional": [["Ga", 0.0011, 0.5019, 0.6122], ["Ga", 0.1593, 0.8335, 0.6139], ["Ga", 0.9959, 0.9965, 0.6125], ["Ga", 0.1631, 0.3258, 0.6133], ["Ga", 0.3316, 0.6641, 0.6127], ["Ga", 0.3402, 0.1608, 0.6112], ["Ga", 0.4943, 0.4963, 0.6105], ["Ga", 0.6657, 0.8314, 0.6034], ["Ga", 0.502, 0.9955, 0.6106], ["Ga", 0.6652, 0.3338, 0.6135], ["Ga", 0.8261, 0.665, 0.6132], ["Ga", 0.8319, 0.173, 0.6139], ["N", 0.1677, 0.67, 0.5989], ["N", 0.3318, 0.991, 0.5976], ["N", 0.1683, 0.1611, 0.5988], ["N", 0.326, 0.4959, 0.598], ["N", 0.4963, 0.8265, 0.5964], ["N", 0.5005, 0.3317, 0.5976], ["N", 0.6618, 0.6629, 0.5962], ["N", 0.8316, 0.0039, 0.5985], ["N", 0.6662, 0.1689, 0.598], ["N", 0.8316, 0.5003, 0.5989], ["N", 0.9933, 0.8303, 0.598], ["N", 0.0011, 0.3336, 0.5984], ["Ga", 0.1668, 0.6677, 0.5561], ["Ga", 0.3323, 0.9981, 0.5554], ["Ga", 0.1675, 0.1665, 0.5559], ["Ga", 0.3315, 0.4993, 0.5557], ["Ga", 0.4973, 0.8321, 0.554], ["Ga", 0.5006, 0.3327, 0.5553], ["Ga", 0.6666, 0.6643, 0.554], ["Ga", 0.8356, 0.0033, 0.5549], ["Ga", 0.6674, 0.1681, 0.5557], ["Ga", 0.8329, 0.4998, 0.5561], ["Ga", 0.9994, 0.8326, 0.5558], ["Ga", 0.0008, 0.3339, 0.556], ["N", 0.0, 0.5, 0.5413], ["N", 0.1667, 0.8333, 0.5413], ["N", 0.0, 0.0, 0.5413], ["N", 0.1667, 0.3333, 0.5413], ["N", 0.3333, 0.6667, 0.5413], ["N", 0.3333, 0.1667, 0.5413], ["N", 0.5, 0.5, 0.5413], ["N", 0.6667, 0.8333, 0.5413], ["N", 0.5, 0.0, 0.5413], ["N", 0.6667, 0.3333, 0.5413], ["N", 0.8333, 0.6667, 0.5413], ["N", 0.8333, 0.1667, 0.5413], ["Ga", 0.0, 0.5, 0.4986], ["Ga", 0.1667, 0.8333, 0.4986], ["Ga", 0.0, 0.0, 0.4986], ["Ga", 0.1667, 0.3333, 0.4986], ["Ga", 0.3333, 0.6667, 0.4986], ["Ga", 0.3333, 0.1667, 0.4986], ["Ga", 0.5, 0.5, 0.4986], ["Ga", 0.6667, 0.8333, 0.4986], ["Ga", 0.5, 0.0, 0.4986], ["Ga", 0.6667, 0.3333, 0.4986], ["Ga", 0.8333, 0.6667, 0.4986], ["Ga", 0.8333, 0.1667, 0.4986], ["N", 0.1667, 0.6667, 0.4846], ["N", 0.3333, 1.0, 0.4846], ["N", 0.1667, 0.1667, 0.4846], ["N", 0.3333, 0.5, 0.4846], ["N", 0.5, 0.8333, 0.4846], ["N", 0.5, 0.3333, 0.4846], ["N", 0.6667, 0.6667, 0.4846], ["N", 0.8333, 1.0, 0.4846], ["N", 0.6667, 0.1667, 0.4846], ["N", 0.8333, 0.5, 0.4846], ["N", 0.0, 0.8333, 0.4846], ["N", 1.0, 0.3333, 0.4846], ["Ga", 0.1667, 0.6667, 0.442], ["Ga", 0.3333, 1.0, 0.442], ["Ga", 0.1667, 0.1667, 0.442], ["Ga", 0.3333, 0.5, 0.442], ["Ga", 0.5, 0.8333, 0.442], ["Ga", 0.5, 0.3333, 0.442], ["Ga", 0.6667, 0.6667, 0.442], ["Ga", 0.8333, 1.0, 0.442], ["Ga", 0.6667, 0.1667, 0.442], ["Ga", 0.8333, 0.5, 0.442], ["Ga", 0.0, 0.8333, 0.442], ["Ga", 1.0, 0.3333, 0.442], ["N", 0.0, 0.5, 0.428], ["N", 0.1667, 0.8333, 0.428], ["N", 0.0, 0.0, 0.428], ["N", 0.1667, 0.3333, 0.428], ["N", 0.3333, 0.6667, 0.428], ["N", 0.3333, 0.1667, 0.428], ["N", 0.5, 0.5, 0.428], ["N", 0.6667, 0.8333, 0.428], ["N", 0.5, 0.0, 0.428], ["N", 0.6667, 0.3333, 0.428], ["N", 0.8333, 0.6667, 0.428], ["N", 0.8333, 0.1667, 0.428], ["Ga", 0.0, 0.5, 0.3853], ["Ga", 0.1667, 0.8333, 0.3853], ["Ga", 0.0, 0.0, 0.3853], ["Ga", 0.1667, 0.3333, 0.3853], ["Ga", 0.3333, 0.6667, 0.3853], ["Ga", 0.3333, 0.1667, 0.3853], ["Ga", 0.5, 0.5, 0.3853], ["Ga", 0.6667, 0.8333, 0.3853], ["Ga", 0.5, 0.0, 0.3853], ["Ga", 0.6667, 0.3333, 0.3853], ["Ga", 0.8333, 0.6667, 0.3853], ["Ga", 0.8333, 0.1667, 0.3853], ["N", 0.1667, 0.6667, 0.3714], ["N", 0.3333, 1.0, 0.3714], ["N", 0.1667, 0.1667, 0.3714], ["N", 0.3333, 0.5, 0.3714], ["N", 0.5, 0.8333, 0.3714], ["N", 0.5, 0.3333, 0.3714], ["N", 0.6667, 0.6667, 0.3714], ["N", 0.8333, 1.0, 0.3714], ["N", 0.6667, 0.1667, 0.3714], ["N", 0.8333, 0.5, 0.3714], ["N", 0.0, 0.8333, 0.3714], ["N", 1.0, 0.3333, 0.3714], ["H", 0.3333, 1.0, 0.3491], ["H", 0.1667, 0.1667, 0.3491], ["H", 0.3333, 0.5, 0.3491], ["H", 0.5, 0.8333, 0.3491], ["H", 0.6667, 0.6667, 0.3491], ["H", 0.6667, 0.1667, 0.3491], ["H", 0.8333, 0.5, 0.3491], ["H", 0.0, 0.8333, 0.3491], ["H", 1.0, 0.3333, 0.3491], ["Ga", 0.998, 0.5057, 0.9993], ["Ga", 0.1747, 0.8359, 0.9991], ["Ga", 0.0031, 0.998, 0.9985], ["Ga", 0.1732, 0.3379, 0.999], ["Ga", 0.3335, 0.6648, 0.0008], ["Ga", 0.3332, 0.1694, 0.9992], ["Ga", 0.5106, 0.506, 0.9973], ["Ga", 0.6651, 0.8409, 0.0036], ["Ga", 0.4977, 0.0002, 0.0018], ["Ga", 0.6654, 0.326, 0.0006], ["Ga", 0.8368, 0.6738, 0.0002], ["Ga", 0.8472, 0.1758, 0.0019], ["N", 0.1669, 0.6672, 0.0139], ["N", 0.3336, 0.0045, 0.0145], ["N", 0.1657, 0.1686, 0.0132], ["N", 0.3414, 0.5003, 0.0132], ["N", 0.4945, 0.8331, 0.0159], ["N", 0.5028, 0.3363, 0.013], ["N", 0.6707, 0.6731, 0.0138], ["N", 0.841, 0.0044, 0.0144], ["N", 0.6719, 0.1644, 0.0146], ["N", 0.829, 0.5013, 0.0134], ["N", 0.0061, 0.8341, 0.0136], ["N", 0.0108, 0.3453, 0.0142], ["Ga", 0.1665, 0.6669, 0.0563], ["Ga", 0.3327, 0.0005, 0.0567], ["Ga", 0.1663, 0.1669, 0.0559], ["Ga", 0.3347, 0.4997, 0.056], ["Ga", 0.4984, 0.8331, 0.0576], ["Ga", 0.5, 0.334, 0.0559], ["Ga", 0.6667, 0.6664, 0.0565], ["Ga", 0.8355, 0.001, 0.0568], ["Ga", 0.6672, 0.1662, 0.0569], ["Ga", 0.8328, 0.5003, 0.0563], ["Ga", 0.0012, 0.8337, 0.0562], ["Ga", 0.0026, 0.3359, 0.0566], ["N", 0.0, 0.5, 0.0706], ["N", 0.1667, 0.8333, 0.0706], ["N", 0.0, 0.0, 0.0706], ["N", 0.1667, 0.3333, 0.0706], ["N", 0.3333, 0.6667, 0.0706], ["N", 0.3333, 0.1667, 0.0706], ["N", 0.5, 0.5, 0.0706], ["N", 0.6667, 0.8333, 0.0706], ["N", 0.5, 0.0, 0.0706], ["N", 0.6667, 0.3333, 0.0706], ["N", 0.8333, 0.6667, 0.0706], ["N", 0.8333, 0.1667, 0.0706], ["Ga", 0.0, 0.5, 0.1133], ["Ga", 0.1667, 0.8333, 0.1133], ["Ga", 0.0, 0.0, 0.1133], ["Ga", 0.1667, 0.3333, 0.1133], ["Ga", 0.3333, 0.6667, 0.1133], ["Ga", 0.3333, 0.1667, 0.1133], ["Ga", 0.5, 0.5, 0.1133], ["Ga", 0.6667, 0.8333, 0.1133], ["Ga", 0.5, 0.0, 0.1133], ["Ga", 0.6667, 0.3333, 0.1133], ["Ga", 0.8333, 0.6667, 0.1133], ["Ga", 0.8333, 0.1667, 0.1133], ["N", 0.1667, 0.6667, 0.1272], ["N", 0.3333, 1.0, 0.1272], ["N", 0.1667, 0.1667, 0.1272], ["N", 0.3333, 0.5, 0.1272], ["N", 0.5, 0.8333, 0.1272], ["N", 0.5, 0.3333, 0.1272], ["N", 0.6667, 0.6667, 0.1272], ["N", 0.8333, 1.0, 0.1272], ["N", 0.6667, 0.1667, 0.1272], ["N", 0.8333, 0.5, 0.1272], ["N", 0.0, 0.8333, 0.1272], ["N", 1.0, 0.3333, 0.1272], ["Ga", 0.1667, 0.6667, 0.1699], ["Ga", 0.3333, 1.0, 0.1699], ["Ga", 0.1667, 0.1667, 0.1699], ["Ga", 0.3333, 0.5, 0.1699], ["Ga", 0.5, 0.8333, 0.1699], ["Ga", 0.5, 0.3333, 0.1699], ["Ga", 0.6667, 0.6667, 0.1699], ["Ga", 0.8333, 1.0, 0.1699], ["Ga", 0.6667, 0.1667, 0.1699], ["Ga", 0.8333, 0.5, 0.1699], ["Ga", 0.0, 0.8333, 0.1699], ["Ga", 1.0, 0.3333, 0.1699], ["N", 0.0, 0.5, 0.1839], ["N", 0.1667, 0.8333, 0.1839], ["N", 0.0, 0.0, 0.1839], ["N", 0.1667, 0.3333, 0.1839], ["N", 0.3333, 0.6667, 0.1839], ["N", 0.3333, 0.1667, 0.1839], ["N", 0.5, 0.5, 0.1839], ["N", 0.6667, 0.8333, 0.1839], ["N", 0.5, 0.0, 0.1839], ["N", 0.6667, 0.3333, 0.1839], ["N", 0.8333, 0.6667, 0.1839], ["N", 0.8333, 0.1667, 0.1839], ["Ga", 0.0, 0.5, 0.2266], ["Ga", 0.1667, 0.8333, 0.2266], ["Ga", 0.0, 0.0, 0.2266], ["Ga", 0.1667, 0.3333, 0.2266], ["Ga", 0.3333, 0.6667, 0.2266], ["Ga", 0.3333, 0.1667, 0.2266], ["Ga", 0.5, 0.5, 0.2266], ["Ga", 0.6667, 0.8333, 0.2266], ["Ga", 0.5, 0.0, 0.2266], ["Ga", 0.6667, 0.3333, 0.2266], ["Ga", 0.8333, 0.6667, 0.2266], ["Ga", 0.8333, 0.1667, 0.2266], ["N", 0.1667, 0.6667, 0.2405], ["N", 0.3333, 1.0, 0.2405], ["N", 0.1667, 0.1667, 0.2405], ["N", 0.3333, 0.5, 0.2405], ["N", 0.5, 0.8333, 0.2405], ["N", 0.5, 0.3333, 0.2405], ["N", 0.6667, 0.6667, 0.2405], ["N", 0.8333, 1.0, 0.2405], ["N", 0.6667, 0.1667, 0.2405], ["N", 0.8333, 0.5, 0.2405], ["N", 0.0, 0.8333, 0.2405], ["N", 1.0, 0.3333, 0.2405], ["H", 0.3333, 1.0, 0.2628], ["H", 0.1667, 0.1667, 0.2628], ["H", 0.3333, 0.5, 0.2628], ["H", 0.5, 0.8333, 0.2628], ["H", 0.6667, 0.6667, 0.2628], ["H", 0.6667, 0.1667, 0.2628], ["H", 0.8333, 0.5, 0.2628], ["H", 0.0, 0.8333, 0.2628], ["H", 1.0, 0.3333, 0.2628], ["O", 0.0517, 0.9671, 0.8973], ["O", 0.346, 0.6905, 0.8508], ["Y", 0.8792, 0.0746, 0.6858], ["O", 0.5723, 0.7003, 0.7995], ["Y", 0.3024, 0.8495, 0.7436], ["O", 0.0162, 0.4519, 0.8496], ["O", 0.6586, 0.2958, 0.9604], ["O", 0.9569, 0.0641, 0.8017], ["O", 0.6341, 0.5273, 0.7485], ["O", 0.798, 0.9758, 0.9167], ["O", 0.0137, 0.976, 0.9587], ["Tb", 0.9586, 0.0185, 0.7508], ["O", 0.8464, 0.559, 0.8077], ["O", 0.6789, 0.9229, 0.8539], ["Y", 0.1374, 0.6528, 0.8727], ["Y", 0.1702, 0.3856, 0.8665], ["O", 0.0105, 0.5203, 0.6519], ["Y", 0.2117, 0.0094, 0.8637], ["O", 0.6344, 0.2848, 0.7156], ["Tb", 0.4571, 0.2933, 0.7421], ["O", 0.1249, 0.8311, 0.6538], ["O", 0.3872, 0.4673, 0.8842], ["Tb", 0.8951, 0.6001, 0.7437], ["O", 0.6718, 0.0584, 0.7006], ["O", 0.7643, 0.7442, 0.8853], ["O", 0.3636, 0.1326, 0.6502], ["Tb", 0.1754, 0.6929, 0.6801], ["O", 0.0345, 0.2319, 0.8983], ["O", 0.7627, 0.8571, 0.7021], ["Tb", 0.0361, 0.8134, 0.9311], ["O", 0.6111, 0.5266, 0.846], ["Tb", 0.0432, 0.804, 0.8018], ["Y", 0.8837, 0.9951, 0.8778], ["Tb", 0.4592, 0.1068, 0.8026], ["O", 0.6312, 0.3821, 0.9002], ["O", 0.84, 0.6908, 0.9583], ["Y", 0.6109, 0.7325, 0.7441], ["Tb", 0.9251, 0.4028, 0.8051], ["O", 0.5066, 0.7311, 0.9104], ["Y", 0.8225, 0.6042, 0.8646], ["O", 0.3807, 0.3196, 0.6998], ["Y", 0.3711, 0.5231, 0.9308], ["O", 0.9178, 0.4122, 0.7557], ["O", 0.5452, 0.5345, 0.9565], ["Y", 0.1906, 0.2105, 0.8019], ["O", 0.1967, 0.8317, 0.9587], ["O", 0.2185, 0.0198, 0.8105], ["O", 0.5476, 0.9816, 0.648], ["Tb", 0.6318, 0.5339, 0.7978], ["O", 0.8508, 0.2062, 0.6534], ["O", 0.4877, 0.0037, 0.9617], ["O", 0.4101, 0.7323, 0.7539], ["Y", 0.4842, 0.9415, 0.8636], ["Tb", 0.5462, 0.679, 0.8644], ["Tb", 0.7731, 0.4888, 0.9374], ["O", 0.8428, 0.5677, 0.6984], ["O", 0.1612, 0.5045, 0.7056], ["Tb", 0.7039, 0.7644, 0.9337], ["O", 0.9667, 0.5052, 0.9595], ["O", 0.3259, 0.1752, 0.9596], ["O", 0.0379, 0.7737, 0.8497], ["Y", 0.6958, 0.0571, 0.9418], ["O", 0.1837, 0.2302, 0.7551], ["O", 0.6486, 0.8689, 0.9651], ["Tb", 0.945, 0.8089, 0.683], ["O", 0.096, 0.7526, 0.7203], ["Y", 0.6239, 0.5005, 0.6822], ["O", 0.9319, 0.1991, 0.7268], ["Tb", 0.7086, 0.9738, 0.805], ["O", 0.6665, 0.3354, 0.6547], ["O", 0.4835, 0.4926, 0.6494], ["O", 0.7282, 0.9614, 0.758], ["Y", 0.0283, 0.3803, 0.9346], ["Tb", 0.517, 0.114, 0.6798], ["Y", 0.1102, 0.3879, 0.746], ["O", 0.1682, 0.301, 0.6533], ["O", 0.3259, 0.6487, 0.9611], ["Tb", 0.5413, 0.8358, 0.6824], ["O", 0.9836, 0.9971, 0.6523], ["Tb", 0.3671, 0.8226, 0.9331], ["O", 0.5087, 0.6299, 0.7029], ["Y", 0.3438, 0.6815, 0.8], ["O", 0.551, 0.0371, 0.9067], ["O", 0.1841, 0.3464, 0.9569], ["Y", 0.46, 0.326, 0.8678], ["Y", 0.2047, 0.145, 0.6741], ["O", 0.1875, 0.5335, 0.9049], ["O", 0.4789, 0.9202, 0.8122], ["O", 0.4451, 0.1159, 0.8514], ["Y", 0.8534, 0.3772, 0.6799], ["O", 0.1597, 0.4326, 0.7955], ["O", 0.2248, 0.2302, 0.8493], ["Y", 0.3201, 0.483, 0.6793], ["O", 0.9451, 0.6103, 0.9032], ["O", 0.1732, 0.7287, 0.7844], ["Tb", 0.4815, 0.1758, 0.9297], ["O", 0.0521, 0.0221, 0.7071], ["O", 0.3454, 0.6721, 0.6537], ["Tb", 0.7256, 0.1697, 0.7438], ["O", 0.3789, 0.88, 0.6984], ["O", 0.4351, 0.0787, 0.7539], ["O", 0.3219, 0.1716, 0.9005], ["O", 0.2706, 0.8633, 0.8914], ["O", 0.7244, 0.189, 0.7963], ["O", 0.7833, 0.6712, 0.6514], ["Tb", 0.1501, 0.1505, 0.9305], ["O", 0.8821, 0.2057, 0.9623], ["O", 0.4557, 0.314, 0.7934], ["O", 0.9085, 0.797, 0.764]]}, "definitions": "The barrier for holes is the channel's valence edge less the insulator's, and that for electrons is the insulator's conduction edge less the channel's. By our own rule, the glass's valence edge passes over one filled level for every 20 anions, which in oxides usually puts it 0.2 to 0.7 eV under the highest, and with nitrogen can put it further. Its conduction edge passes over up to as many empty levels that are spread over fewer than ten atoms.", "run_times": ["r²SCAN and HSE06 on the channel's crystal in our DFT code (4 atoms): 11 s on 16 vCPUs (Intel Xeon).", "melt, quench and vibrations of the glass with PET-MAD, 6 runs (95 atoms): 1,433 to 2,100 s each on 4 vCPUs (AMD EPYC).", "r²SCAN relaxation of the glass in our DFT code, 6 runs (95 atoms): 122 to 414 s each on 16 vCPUs (AMD EPYC, Intel Xeon).", "levels of the glass in our DFT code, once with HSE06 and twice with dielectric-dependent PBE0, 6 runs (95 atoms): 198 to 350 s each on 16 vCPUs (AMD EPYC, Intel Xeon).", "melt and quench of the insulator on the channel with PET-MAD, 10 runs (277 atoms): 621 to 1,674 s each on 16 vCPUs (AMD EPYC, Intel Xeon).", "r²SCAN relaxation of the stack in our DFT code, 10 runs (367 atoms): 305 to 1,172 s each on 16 vCPUs (AMD EPYC, Intel Xeon)."]}